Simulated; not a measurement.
{"formula": "TmNiBi", "space_group": "F-43m", "property": "infrared spectrum", "method": {"name": "r²SCAN, from the harmonic vibrations at Γ and the Born charges", "program": "our DFT code", "known_error": "In our tests of r²SCAN on 200 measured infrared and Raman lines of 41 crystals, half of the frequencies were within 1.6% and nine in ten within 7%, soft ones worst, but no intensity was compared with a measurement; none of those tests used our PAW files with 4f in the core."}, "notes": ["By symmetry, the optical modes are 2T2, seen in both Raman and infrared spectra.", "Only a few kinds of bond are examined in naming a mode's motion, so it may also stretch others.", "The lines are at their harmonic, transverse frequencies. Stability away from Γ wasn't calculated. Intensities are areas, averaged over directions and for a mole of the formula as it's written. A relative one has the largest as 100. Only the main shares of the kinetic energy are given.", "The values leave out spin–orbit coupling.", "The remaining notes are on the crystal's structure and ground state.", "Tm is calculated as trivalent, with its 4f electrons held in the core, so their moment and levels are left out. Its PAW file is pslibrary's, regenerated with an added f projector that was set by agreement with VASP.", "Tm's empty 4f level may really lie below the conduction band, and narrow the gap.", "Without spin–orbit coupling, the gap in r²SCAN of a compound of Pb, Bi or Po can be far wider than the real one, as it is in PbTe and Bi₂Te₃.", "The ground state's values with spin–orbit coupling are our DFT code's without it, plus the changes that VASP finds in r²SCAN, since our DFT code can't add it with our PAW files that hold 4f electrons in the core."], "caution": "Some of these results are doubtful; see the notes after them.", "values": {"infrared_active_lines": 2, "strongest_line_cm-1": null}, "structure": {"cell": {"a": 6.37}, "sites": [["Tm", "4a", 0, 0, 0], ["Ni", "4c", 0.25, 0.25, 0.25], ["Bi", "4b", 0.5, 0.5, 0.5]], "relaxed_in": "r²SCAN", "starting_structure": "a calculated one from the Materials Project"}, "ground_state": {"method": "r²SCAN", "program": "our DFT code", "energy_above_hull_meV_per_atom": 0, "magnetic_order_without_4f_moments": "none"}, "notes_on_the_results": {"notes": ["In r²SCAN the gap is only 0.26 eV, under the 0.3 eV that we ask of an infrared spectrum. So the spectrum's numbers are only as calculated, and none but the number of lines counts as a value.", "The Born charges, as means over directions and each element's atoms, are 2.14 for Tm, −2.15 for Ni and 0.02 for Bi. A flat surface's strongest phonon polariton, at which the permittivity is −1, lies at 182 cm⁻¹.", "The remaining notes are on the crystal's structure and ground state.", "The ground state's band edges weren't searched for again with spin–orbit coupling, so its gap with that may be too wide."]}, "run_times": {"this_property": ["Our DFT code, r²SCAN DFPT Γ-point phonons, permittivity and Born charges with their ground state (3 atoms, 8×8×8 k-mesh, 10×10×10 non-uniform k-mesh for the field's response in a reduced basis): 2.4 min on 4 vCPUs (AMD EPYC)."]}}